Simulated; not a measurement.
{"material": "amorphous SiO₂/largely crystalline HfO₂ with an oxide layer of 75% Ce and 25% Gd", "family": "dipole layers between amorphous silica and largely crystalline hafnia", "design": {"dopant": "Ce", "codopant": "Gd", "share": 25}, "added_cations_1e14_per_cm2": {"Ce": 5.44, "Gd": 1.81}, "method": "Learned potentials made this structure. NEP89 quenched the two films, and PET-MAD relaxed them, and then, with every mass set to 25 u, melted the middle of the stack at 5000 K, held it at 3200 K for 4.5 ps, cooled it to 1400 K in 9 ps and then to 100 K, and relaxed it. r²SCAN in VASP at 420 eV (PAW, Γ point, dipole correction) then relaxed it for up to 12 steps, towards 0.12 eV/Å. Atoms tagged 0 stayed where the potentials put them, and those tagged 2 moved as one body. A threshold shift is the vacuum step of a blank, which is the same stack with a layer of HfO₂, less this stack's. The learned potential is poor for open 4f shells, so it melted Y in place of Gd, and only the DFT relaxation tells the two apart. There Gd is trivalent, with its 4f electrons held in the core, so their levels are left out of the gap. Our DFT code has no PAW file of Eu, Gd or Yb with 4f in the core, so VASP calculated these cells. The undoped ones are our DFT code's.", "check_against_measurements": "This method missed its check: for six elements, differences between mean shifts were 0.32 V off, where 0.25 was allowed and predicting no change gives 0.44. That supports a large change's direction, and not its size. The other quantities are unchecked. No measured shift was compared for Ce. Measured with Gd alone, in other stacks: about −0.35 V from a cap of unknown dose, though +0.11 V without the gate's silicon overlayer (Caraveo-Frescas et al., Applied Physics Letters, 2012).", "limits": "There is no silicon channel, gate metal or fixed charge, and the layer was put at the interface by hand. The potentials have no explicit long-range electrostatics. PET-MAD's energies favour large dipoles more than r²SCAN's do, so it probably exaggerates differences between layers. The slab's free faces can set its gap. The melt's height is fixed by an assumed volume for each oxide, which the added thickness mostly repeats.", "note": "This is one small glass. Its step scatters from glass to glass by 0.6 to 1.2 V, depending on the layer, so only the mean of many is a prediction. A state's shares are of its weight inside VASP's PAW spheres, and another division would give other shares.", "zero_of_the_shifts": "The blank only adds HfO₂ to HfO₂, which should shift nothing, yet its vacuum step lies 0.26 ± 0.05 V from that of the stack with no layer, for an unknown cause. So the zero of these shifts is unsure by about that much, and those from the blank were mostly more negative than the measured ones.", "threshold_shift_of_all_cells_V": {"mean": -0.508, "standard_error": 0.065, "cells": 121, "mean_from_the_stack_with_no_layer": -0.233}, "r2SCAN": {"vacuum_step_hafnia_less_silica_eV": -0.922, "slab_gap_eV": 0.974, "highest_filled_state_shares": {"O": 0.94, "Si": 0.0, "Hf": 0.06, "Ce": 0.0, "Gd": 0.0}, "lowest_empty_state_shares": {"O": 0.02, "Si": 0.0, "Hf": 0.0, "Ce": 0.98, "Gd": 0.0}, "threshold_shift_V": -0.648, "largest_force_left_eV_per_angstrom": 0.33, "dopants": {"Ce": {"effective_coordination_number": 4.5, "oxygen_bond_angstrom": 2.203, "share_of_its_oxygens_on_Si": 0.66, "share_of_its_oxygens_on_Hf": 0.45}, "Gd": {"effective_coordination_number": 5.97, "oxygen_bond_angstrom": 2.334, "share_of_its_oxygens_on_Si": 0.45, "share_of_its_oxygens_on_Hf": 0.45}}, "Si_O_Si_bridges": 36, "oxygens_on_one_Si": 24, "O_O_bonds": 0}, "structure_from_the_learned_potentials": {"cell_angstrom": [10.5, 10.5, 29.0], "elements": "O Si Si O O Si Si O O Si O O O O O O Si Si O O O O O Si O O O O O Si O O Si Si Si O O O O O Si O Si O O Si O Si O O O O O O Si Si Si O Si O Si O O O O O Si Si Si O O O O O O O Hf O O Hf Hf O Hf O Hf O O Hf O O O Hf O O Hf O Hf O O Hf O O O O Hf O O O Hf Hf O O O Hf O Hf O Hf O O O Hf O Hf O Hf O O O Hf O O Hf O O Hf O Hf O O O Hf O O O O O Ce O O O O Gd O O O O O Gd Ce O Ce Ce Ce O O Ce", "tags": "01110110100100100000110011110000010110001101001101000110001101001101100012212112121121211212222111121122221221122221211121122112121112212211212211111111111111111111111", "positions_angstrom": [[3.617, 1.126, 7.205], [7.511, 0.859, 11.606], [6.191, 9.578, 13.692], [7.855, 0.83, 10.006], [2.63, 7.328, 5.378], [0.512, 3.295, 16.747], [1.256, 1.845, 10.669], [6.095, 4.151, 5.616], [0.306, 4.676, 15.879], [1.507, 3.139, 6.001], [9.418, 0.23, 5.832], [3.177, 4.362, 13.845], [2.141, 4.634, 5.762], [0.182, 6.115, 5.824], [6.398, 3.747, 14.582], [10.441, 2.784, 5.669], [6.279, 2.517, 5.806], [1.749, 6.162, 6.154], [7.219, 9.412, 6.684], [8.988, 1.961, 7.755], [1.104, 2.025, 15.959], [5.682, 8.068, 13.673], [2.459, 2.173, 5.105], [8.832, 9.543, 6.785], [5.48, 6.107, 15.495], [2.086, 8.153, 9.962], [6.353, 6.457, 10.365], [2.688, 9.261, 12.424], [9.32, 8.074, 6.389], [2.61, 7.685, 8.474], [4.846, 8.746, 6.145], [6.202, 2.205, 7.405], [6.778, 5.261, 6.606], [2.171, 0.164, 13.05], [9.443, 6.507, 6.76], [10.467, 1.411, 9.779], [6.613, 2.119, 12.178], [1.699, 2.822, 7.596], [9.465, 6.393, 8.392], [7.808, 2.2, 5.354], [5.075, 3.002, 17.647], [5.375, 4.369, 12.196], [3.26, 8.761, 5.922], [9.816, 6.38, 11.917], [5.09, 1.649, 5.089], [9.194, 1.832, 6.13], [2.599, 1.686, 9.694], [2.908, 8.032, 11.401], [9.324, 9.931, 8.284], [1.405, 3.655, 18.023], [3.969, 6.852, 8.788], [2.619, 8.9, 7.4], [6.53, 4.688, 8.106], [2.762, 6.629, 12.207], [6.486, 3.559, 11.382], [3.077, 2.262, 8.232], [6.088, 8.315, 7.051], [6.265, 6.781, 6.561], [9.571, 7.067, 13.388], [1.184, 0.766, 11.907], [3.602, 1.123, 5.574], [5.974, 2.941, 9.982], [8.343, 5.433, 6.261], [1.749, 6.509, 7.762], [4.686, 10.035, 19.604], [2.668, 6.276, 16.214], [5.746, 3.326, 8.483], [9.163, 0.91, 9.003], [5.212, 7.392, 9.734], [5.972, 8.356, 8.684], [3.092, 10.142, 5.072], [4.138, 3.494, 8.332], [0.47, 6.235, 18.264], [0.506, 7.873, 21.905], [0.555, 9.624, 23.86], [7.136, 9.614, 20.312], [1.921, 9.622, 22.385], [6.99, 7.885, 18.179], [0.454, 6.732, 14.212], [7.17, 2.616, 22.403], [1.675, 7.8, 19.173], [5.758, 0.87, 21.915], [1.191, 0.086, 16.608], [6.726, 2.867, 17.787], [9.761, 4.367, 23.495], [1.233, 3.34, 11.292], [8.614, 9.62, 23.925], [8.824, 6.856, 18.456], [0.872, 0.716, 18.554], [8.281, 4.366, 22.117], [9.291, 4.821, 19.575], [7.17, 6.117, 22.403], [3.356, 9.62, 23.919], [8.615, 6.12, 23.925], [1.92, 2.622, 22.382], [8.239, 1.792, 15.051], [5.694, 8.159, 19.706], [4.622, 2.228, 16.291], [4.922, 8.469, 16.556], [7.173, 9.618, 22.399], [8.451, 0.979, 19.033], [9.487, 8.661, 13.214], [5.8, 2.616, 23.876], [5.754, 4.365, 21.917], [1.92, 6.122, 22.385], [3.036, 7.873, 22.101], [1.854, 6.064, 20.279], [8.284, 7.868, 22.112], [9.76, 7.869, 23.495], [0.788, 4.472, 19.703], [1.43, 8.508, 17.239], [5.755, 7.861, 21.916], [8.614, 2.616, 23.928], [9.762, 0.869, 23.494], [5.8, 6.114, 23.876], [8.235, 1.334, 16.996], [0.504, 4.371, 21.903], [2.791, 0.894, 19.415], [7.927, 4.222, 11.115], [9.276, 7.423, 16.609], [0.557, 2.622, 23.861], [4.838, 10.409, 16.489], [6.465, 0.307, 17.53], [4.503, 4.37, 23.497], [5.799, 9.618, 23.866], [7.366, 4.388, 19.242], [7.775, 5.368, 17.485], [3.038, 0.87, 22.099], [7.003, 2.68, 20.333], [4.503, 7.869, 23.497], [4.539, 2.05, 18.919], [1.923, 9.615, 20.208], [6.304, 0.887, 19.603], [3.034, 4.374, 22.101], [0.556, 6.12, 23.861], [4.343, 6.437, 17.068], [0.509, 0.876, 21.903], [4.504, 0.869, 23.496], [1.898, 2.581, 20.286], [10.035, 8.371, 19.358], [8.287, 0.868, 22.108], [0.722, 6.705, 16.246], [3.357, 2.621, 23.912], [3.357, 6.123, 23.916], [5.193, 0.136, 14.49], [1.37, 10.308, 14.462], [9.656, 10.473, 16.468], [9.887, 10.366, 20.004], [3.084, 0.273, 17.414], [8.939, 0.982, 12.311], [9.835, 3.889, 13.576], [3.89, 7.42, 18.935], [4.686, 6.105, 13.379], [9.439, 2.964, 17.14], [3.234, 1.356, 13.274], [8.297, 6.393, 14.178], [6.966, 6.193, 20.119], [6.666, 10.1, 12.21], [7.094, 7.595, 15.78], [1.244, 4.692, 12.994], [4.494, 8.138, 10.978], [8.429, 4.146, 15.061], [4.746, 2.657, 13.988], [8.481, 6.045, 10.243], [7.456, 9.563, 14.758], [4.782, 4.569, 17.908], [9.442, 0.09, 14.092]]}, "structure_after_r2SCAN": {"cell_angstrom": [10.5, 10.5, 29.0], "elements": "O Si Si O O Si Si O O Si O O O O O O Si Si O O O O O Si O O O O O Si O O Si Si Si O O O O O Si O Si O O Si O Si O O O O O O Si Si Si O Si O Si O O O O O Si Si Si O O O O O O O Hf O O Hf Hf O Hf O Hf O O Hf O O O Hf O O Hf O Hf O O Hf O O O O Hf O O O Hf Hf O O O Hf O Hf O Hf O O O Hf O Hf O Hf O O O Hf O O Hf O O Hf O Hf O O O Hf O O O O O Ce O O O O Gd O O O O O Gd Ce O Ce Ce Ce O O Ce", "tags": "01110110100100100000110011110000010110001101001101000110001101001101100012212112121121211212222111121122221221122221211121122112121112212211212211111111111111111111111", "positions_angstrom": [[3.617, 1.126, 7.205], [7.634, 0.86, 11.571], [6.482, 9.542, 13.65], [7.895, 0.861, 9.967], [2.63, 7.328, 5.378], [1.146, 3.35, 16.508], [1.327, 1.78, 10.661], [6.095, 4.151, 5.616], [1.124, 4.737, 15.638], [1.507, 3.139, 6.001], [9.418, 0.23, 5.832], [3.483, 4.167, 13.848], [2.141, 4.634, 5.762], [0.182, 6.115, 5.824], [6.711, 3.727, 14.501], [10.441, 2.784, 5.669], [6.279, 2.517, 5.806], [1.749, 6.162, 6.154], [7.219, 9.412, 6.684], [8.988, 1.961, 7.755], [1.707, 2.021, 15.78], [5.979, 8.034, 13.637], [2.459, 2.173, 5.105], [8.832, 9.543, 6.785], [6.191, 6.082, 15.527], [2.134, 8.096, 9.99], [6.47, 6.391, 10.23], [2.824, 9.129, 12.387], [9.32, 8.074, 6.389], [2.61, 7.685, 8.474], [4.846, 8.746, 6.145], [6.202, 2.205, 7.405], [6.778, 5.261, 6.606], [2.454, 0.086, 12.939], [9.443, 6.507, 6.76], [10.526, 1.359, 9.783], [6.736, 2.114, 12.145], [1.699, 2.822, 7.596], [9.465, 6.393, 8.392], [7.808, 2.2, 5.354], [5.657, 3.048, 17.52], [5.562, 4.415, 12.224], [3.26, 8.761, 5.922], [10.132, 6.346, 11.82], [5.09, 1.649, 5.089], [9.194, 1.832, 6.13], [2.65, 1.632, 9.678], [3.023, 7.898, 11.379], [9.324, 9.931, 8.284], [2.017, 3.632, 17.823], [3.969, 6.852, 8.788], [2.619, 8.9, 7.4], [6.53, 4.688, 8.106], [2.934, 6.484, 12.171], [6.597, 3.568, 11.37], [3.077, 2.262, 8.232], [6.088, 8.315, 7.051], [6.265, 6.781, 6.561], [9.98, 7.105, 13.271], [1.332, 0.701, 11.92], [3.602, 1.123, 5.574], [6.022, 2.98, 9.988], [8.343, 5.433, 6.261], [1.749, 6.509, 7.762], [5.402, 10.022, 19.341], [3.439, 6.476, 15.636], [5.746, 3.326, 8.483], [9.209, 0.913, 8.989], [5.267, 7.324, 9.694], [5.972, 8.356, 8.684], [3.092, 10.142, 5.072], [4.138, 3.494, 8.332], [1.271, 6.245, 18.027], [1.248, 7.889, 21.696], [1.297, 9.64, 23.651], [7.844, 9.636, 20.13], [2.663, 9.639, 22.176], [7.8, 7.94, 18.081], [0.878, 6.789, 14.06], [7.912, 2.632, 22.195], [2.374, 7.815, 19.017], [6.5, 0.887, 21.706], [1.738, 0.091, 16.458], [7.326, 3.017, 17.591], [10.503, 4.383, 23.287], [1.325, 3.258, 11.306], [9.355, 9.636, 23.716], [9.59, 6.86, 18.287], [1.462, 0.745, 18.428], [9.023, 4.382, 21.908], [10.044, 4.87, 19.36], [7.912, 6.133, 22.194], [4.098, 9.637, 23.71], [9.357, 6.136, 23.716], [2.662, 2.638, 22.173], [8.63, 1.794, 14.97], [6.404, 8.168, 19.511], [5.192, 2.175, 16.226], [5.61, 8.467, 16.575], [7.915, 9.634, 22.19], [9.128, 1.048, 18.91], [9.852, 8.692, 13.071], [6.542, 2.632, 23.667], [6.496, 4.382, 21.708], [2.661, 6.139, 22.176], [3.778, 7.889, 21.892], [2.558, 6.085, 20.093], [9.026, 7.884, 21.903], [10.502, 7.885, 23.286], [1.526, 4.485, 19.511], [2.126, 8.52, 17.068], [6.497, 7.878, 21.708], [9.356, 2.632, 23.72], [10.504, 0.886, 23.285], [6.542, 6.131, 23.667], [8.869, 1.42, 16.883], [1.246, 4.388, 21.695], [3.428, 0.924, 19.245], [8.05, 4.218, 11.098], [10.001, 7.413, 16.442], [1.299, 2.638, 23.652], [5.442, 10.414, 16.527], [7.141, 0.395, 17.42], [5.245, 4.386, 23.288], [6.541, 9.635, 23.657], [8.107, 4.416, 19.101], [8.449, 5.414, 17.343], [3.78, 0.886, 21.89], [7.722, 2.703, 20.138], [5.245, 7.885, 23.288], [5.213, 2.06, 18.807], [2.635, 9.637, 20.017], [6.987, 0.9, 19.482], [3.776, 4.391, 21.892], [1.298, 6.136, 23.653], [4.898, 6.465, 16.914], [1.251, 0.892, 21.694], [5.246, 0.885, 23.287], [2.595, 2.617, 20.088], [10.764, 8.363, 19.187], [9.028, 0.885, 21.9], [1.421, 6.752, 16.023], [4.099, 2.638, 23.703], [4.099, 6.139, 23.708], [5.513, 0.073, 14.521], [1.734, 10.274, 14.393], [10.208, 10.528, 16.341], [10.553, 10.381, 19.835], [3.637, 0.288, 17.293], [9.083, 1.014, 12.226], [10.123, 3.925, 13.635], [4.562, 7.41, 18.784], [4.876, 6.113, 13.539], [10.054, 3.073, 16.892], [3.607, 1.191, 13.02], [8.726, 6.432, 14.076], [7.699, 6.194, 19.949], [6.832, 10.071, 12.144], [7.727, 7.671, 15.746], [1.505, 4.628, 12.988], [4.609, 8.038, 10.978], [8.612, 4.228, 15.057], [4.976, 2.568, 13.954], [8.619, 6.058, 10.298], [7.84, 9.594, 14.596], [5.221, 4.584, 17.704], [9.82, 0.162, 13.942]]}, "run_times": ["melt and quench of 2 cells with the learned potential PET-MAD, 64 runs (167 atoms): 2,707 to 6,148 s each on 4 vCPUs (AMD EPYC, Intel Xeon).", "r²SCAN relaxation in VASP, 127 runs (167 atoms): 1,610 to 22,745 s each on 16 vCPUs (AMD EPYC, Intel Xeon).", "HSE06 single point in VASP, 4 runs (167 atoms): 1,684 to 2,945 s each on 16 vCPUs (AMD EPYC, Intel Xeon).", "r²SCAN relaxation in VASP, with no result as it passed its time limit: 24,004 s on 16 vCPUs (Intel Xeon)."]}